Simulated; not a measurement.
{"formula": "MgNi2AsO6", "space_group": "P1", "property": "refractive index and optical absorption", "method": {"name": "r²SCAN+U by independent particles, moved to HSE06's gap, without excitons, local fields, phonons or spin–orbit coupling", "program": "dft", "known_error": "We have no test on magnets, and in our tests on 54 other crystals with direct gaps over 1.2 eV, it missed the refractive index measured below the gap by 3% on average."}, "notes": ["The onsets share the error of HSE06's gap. In our tests on 44 magnetic insulators of 3d metals, HSE06 missed the measured gap, mostly an edge of absorption, by 0.7 eV on average, and was usually too wide.", "The remaining notes are on the crystal's structure and ground state.", "In our tests on oxides of divalent Mn or Ni, the gap in r²SCAN with a U was mostly too narrow, by up to 1.8 eV.", "r²SCAN+U can choose the wrong magnetic order, or give one to a crystal that really has none."], "caution": "Some of these results are doubtful; see the notes after them.", "structure": {"cell": {"a": 4.877, "b": 4.923, "c": 5.313, "alpha": 62.86, "beta": 89.86, "gamma": 61.36}, "sites": [["Mg", "1a", 0, 0, 0], ["Ni", "1a", 0.2855, 0.4315, 0.8617], ["Ni", "1a", 0.7953, 0.4058, 0.3982], ["As", "1a", 0.4813, 0.0283, 0.4575], ["O", "1a", 0.0995, 0.4917, 0.203], ["O", "1a", 0.2298, 0.9185, 0.6738], ["O", "1a", 0.4013, 0.9211, 0.191], ["O", "1a", 0.5911, 0.1984, 0.6601], ["O", "1a", 0.6886, 0.2201, 0.1991], ["O", "1a", 0.8517, 0.5664, 0.6527]], "relaxed_in": "r²SCAN+U (U = 2.4 eV on Ni)", "starting_structure": "a calculated one from the Alexandria database"}, "values": {"refractive_index_at_long_wavelengths": 2.25, "electronic_permittivity": 5.04, "refractive_index_at_589_nm": 2.63, "refractive_index_at_589_nm_by_polarisation": {"at 54° from b": 2.13, "at 11° from c": 2.67, "at 14° from a": 3.01}, "birefringence_at_long_wavelengths": 0.413, "birefringence_at_589_nm": 0.88, "abbe_number": null, "onset_of_direct_absorption_at_1_per_μm_eV": 2.24, "onset_above_band_gap_eV": 0.03, "onset_of_direct_absorption_at_10_per_μm_eV": 2.28, "direct_absorption_at_589_nm_per_μm": 0, "efficiency_of_an_ideal_solar_cell_0.5_μm_thick_by_direct_absorption_percent": 17.5}, "ground_state": {"method": "r²SCAN+U", "program": "dft", "energy_above_hull_meV_per_atom": 47, "magnetic_order": "antiferromagnetic"}, "notes_on_the_results": {"notes": ["Every transition is moved up by 1.40 eV, which makes the least direct gap 2.24 eV, as in HSE06. The band gap in HSE06 is 2.21 eV, and without phonons nothing is absorbed between the two.", "The transition across r²SCAN+U's least direct gap is weak: its Kane energy 2|p|²/m is 0.04 eV, as a mean over polarisations. No transition at that point up to 3.0 eV higher has a mean Kane energy of 1 eV. But absorption is strong just above that gap, so the transition across the least direct gap doesn't describe the edge.", "The polarisations' onsets lie close together: their spread, from where one reaches 1 per μm to where all do, is 0.01 eV.", "Up to 9 eV, the mean ε₂, smoothed, has peaks of 5.1 at 2.8 eV, 2.4 at 4.3 eV, 3.1 at 5.2 eV and 3.2 at 6.4 eV.", "The mean index rises by 0.0920 from 656 to 486 nm, for an Abbe number of 17.7, which doesn't count, since the crystal absorbs at or near those wavelengths.", "Sunlight (AM1.5G) offers 10.5 mA/cm² above the band gap of 2.21 eV, of which a film 500 nm thick on a mirror, with no reflection at its front, absorbs 10.0. With only the radiative loss of a perfect absorber with that gap, a film's efficiency would be 17.5%. That is as uncertain as the absorption near the edge.", "The shift exceeds the gap that it corrects, so the strength of the absorption near the edge is uncertain. Where that absorption is strong, the index is uncertain too, even at long wavelengths. In a magnet one shift for all transitions is crude, and those within an ion's own shell, which colour many such crystals, are missing."]}, "run_times": {"this_property": ["HSE06 single point with band energies (20 atoms, 40 k-points, bands at 6 k-points, spin-polarised): 92 s on 16 vCPUs (AMD EPYC).", "r²SCAN+U single point with independent-particle optics, 2 runs (20 atoms, 224 k-points, spin-polarised): 2.0 min (1 k-point for the optics, 45 empty bands) and 37 min (68 empty bands) on 16 vCPUs (AMD EPYC).", "Together these used 11 vCPU-hours."]}}